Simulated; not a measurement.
{"reaction": "AlBr2 → AlBr + Br", "what": "Loss of Br from aluminium dibromide as a radical, in the gas", "about": "Each species is calculated as one uncharged molecule in vacuum, in its lowest form found, whatever its form in a real solid, liquid or vapour. Molecules are chosen to fill series, and some have never been made.", "series": ["Loss of Br from MBr2 as a radical, in the gas", "Loss of X from AlX2 as a radical, in the gas", "Loss of Br from AlBrₙ as a radical, in the gas"], "method": {"program": "The DFT code, in Gaussian basis sets, with all electrons and scalar relativity (X2C).", "structures": "Shapes, conformers and spins were searched with the learned potential OrbMol-v2. The lowest few of each spin were then relaxed in PBE0-D3(BJ), which also gave the harmonic vibrations. That used x2c-TZVPPall on C and H, and the energies' basis on other atoms.", "energies": "Single points on those structures, each with a search for lower electronic states, in x2c-TZVPPall (quadruple zeta from K on) with added diffuse functions, and with no counterpoise correction. Open shells are unrestricted, and so is a singlet where that lowers it. Each species has the spin that is lowest in ωB97M-V, which is the main method. ωB97M(2) is a double hybrid.", "CCSD(T)": "On restricted Hartree–Fock orbitals, in x2c-TZVPPall, plus MP2's change on going to x2c-QZVPPall with added diffuse functions. Hf to Hg instead have cc-pwCVTZ-PP and cc-pwCVQZ-PP, with core potentials. The valence is correlated, with any shells just under it, and the rest is frozen. It isn't extrapolated to a complete basis.", "thermal_terms": "An ideal gas at 1 bar, of rigid rotors with PBE0-D3(BJ)'s unscaled harmonic vibrations. The entropy of modes under about 100 cm⁻¹ is damped by Grimme's formula. Only one conformer counts, so entropies and free energies of floppy molecules are rough. All the methods share these terms, and the spin–orbit shift.", "charges_and_bond_orders": "Intrinsic charges and spin populations come from the DFT code's own form of intrinsic atomic orbitals, and bond orders are Wiberg–Mayer indices in similar orbitals.", "spin_orbit_coupling": "Only degenerate radicals' first-order lowering is counted, from their PBE0 orbitals, or for a free atom from the DFT code's built-in PBE atom."}, "check_against_measurements": "This reaction counts as unchecked, as the check had too few cases like it. On 36 measured main-group bond enthalpies (nearly all to H, halogens or alkyls, and none of them to Ga or In), ωB97M-V is off by a mean of 10 kJ/mol (3.1%), and passes the marks that were set beforehand.", "check_of_the_search": "Of 139 random reactions that were searched again, with 2.5 times the effort and other random starts, 0 of 263 species and 2 of 32 saddles came out over 4 kJ/mol lower. The largest fall in a barrier was 41 kJ/mol (13%). The reaction enthalpies moved by a mean of 0.1 kJ/mol (0.04%). That leaves out 1 whose repeat hadn't ended.", "products_less_reactants": {"enthalpy_at_298_K_kJ_per_mol": {"ωB97M-V": 207.6, "PBE0-D3(BJ)": 243.0, "r²SCAN-D4": 263.4, "ωB97M(2)": 220.9, "CCSD(T)": 224.7}, "agreement": "The 5 values agree on its sign. They span 56 kJ/mol, or 27% of ωB97M-V's.", "its_parts_kJ_per_mol": {"ωB97M-V electronic energy": 223.9, "spin–orbit shift": -15.4, "PBE0-D3(BJ) zero-point energy": -3.2, "heating to 298 K": 2.3}, "PBE0-D3(BJ)_entropy_at_298_K_J_per_mol_K": 103, "ωB97M-V_Gibbs_energy_at_1_bar_kJ_per_mol": {"298 K": 177, "500 K": 155, "700 K": 134}, "D3(BJ)_dispersion's_part_of_PBE0's_value_kJ_per_mol": 4.5}, "the_broken_bond_in_PBE0-D3(BJ)": {"ligand": "Br", "distances_Å": {"Al–Br": 2.262}, "bond_order": 1.08, "relaxed_force_constant_N_per_m": 193, "ligand's_intrinsic_charge_e": -0.28, "ligand's_Bader_charge_e": -0.78, "electronic_energy_to_part_the_unrelaxed_fragments_kJ_per_mol": 259, "their_relaxation_afterwards_kJ_per_mol": {"the rest": -1, "the ligand": 0}}, "ceilings_on_the_rate": {"method": "A rough ceiling, as no path was searched: the equilibrium constant, times the rate at which the two products would rejoin if every collision of hard spheres 5 Å across did so, and at most kT/h. A barrier to rejoining, a change of spin or the need to line up makes the real rate lower, perhaps by powers of ten. It's the forward rate alone, in the high-pressure limit, so a small molecule at a reactor's pressure can be far slower, and a surface far faster. The rates aren't checked against measurements, and an error of 10 kJ/mol changes one 8-fold at 300 °C. The methods share their entropies, whose error can be tenfold too, and isn't in the spread.", "200 °C": {"log10_of_the_rate_per_s": {"ωB97M-V": -7.7, "PBE0-D3(BJ)": -11.6, "r²SCAN-D4": -13.9, "ωB97M(2)": -9.2, "CCSD(T)": -9.6}, "spread_across_methods_in_powers_of_ten": 6.2, "in_ωB97M-V": {"set_by": "the products' parting", "ΔH_kJ_per_mol": 208, "log10_of_the_prefactor_of_exp(−ΔH/RT)_per_s": 15.2}}, "300 °C": {"log10_of_the_rate_per_s": {"ωB97M-V": -3.7, "PBE0-D3(BJ)": -7.0, "r²SCAN-D4": -8.8, "ωB97M(2)": -5.0, "CCSD(T)": -5.3}, "spread_across_methods_in_powers_of_ten": 5.1, "in_ωB97M-V": {"set_by": "the products' parting", "ΔH_kJ_per_mol": 208, "log10_of_the_prefactor_of_exp(−ΔH/RT)_per_s": 15.2}}, "400 °C": {"log10_of_the_rate_per_s": {"ωB97M-V": -0.9, "PBE0-D3(BJ)": -3.7, "r²SCAN-D4": -5.3, "ωB97M(2)": -2.0, "CCSD(T)": -2.3}, "spread_across_methods_in_powers_of_ten": 4.3, "in_ωB97M-V": {"set_by": "the products' parting", "ΔH_kJ_per_mol": 208, "log10_of_the_prefactor_of_exp(−ΔH/RT)_per_s": 15.2}}}, "species": [{"species": "AlBr2", "name": "aluminium dibromide", "formula": "AlBr2", "spin": "doublet", "⟨S²⟩_in_ωB97M-V": 0.752, "starts_relaxed": {"by the learned potential": 8, "by DFT, until clearly higher": 3}, "in_PBE0-D3(BJ)": {"bonds_to_the_centre": [{"ligand": "Br", "count": 2, "distances_Å": {"Al–Br": 2.262}, "bond_order": 1.08, "relaxed_force_constant_N_per_m": 193, "ligand's_intrinsic_charge_e": -0.28}], "angles_degrees": {"Br–Al–Br": [119]}, "centre's_charge_e": {"intrinsic": 0.57, "Bader": 1.55}, "centre's_intrinsic_spin_population": 0.79, "dipole_moment_D": 1.31, "highest_filled_level_eV": -6.55, "orbital_gap_eV": 3.16, "zero_point_energy_kJ_per_mol": 5.4, "entropy_at_298_K_J_per_mol_K": 312, "strongest_harmonic_infrared_bands_[cm⁻¹,km/mol]": [[340, 29], [462, 139]], "atoms_Å": "Al 0.000 0.000 0.000; Br -0.490 1.222 1.839; Br 2.164 -0.358 -0.554"}}, {"species": "AlBr", "name": "aluminium monobromide", "formula": "AlBr", "spin": "singlet", "spins_tried": ["singlet", "triplet"], "starts_relaxed": {"by the learned potential": 14, "by DFT, until clearly higher": 2}, "in_PBE0-D3(BJ)": {"bonds_to_the_centre": [{"ligand": "Br", "count": 1, "distances_Å": {"Al–Br": 2.313}, "bond_order": 1.13, "relaxed_force_constant_N_per_m": 162, "ligand's_intrinsic_charge_e": -0.33}], "centre's_charge_e": {"intrinsic": 0.33, "Bader": 0.83}, "dipole_moment_D": 1.69, "highest_filled_level_eV": -6.93, "orbital_gap_eV": 5.15, "zero_point_energy_kJ_per_mol": 2.2, "entropy_at_298_K_J_per_mol_K": 240, "strongest_harmonic_infrared_bands_[cm⁻¹,km/mol]": [[369, 95]], "atoms_Å": "Al 0.000 0.000 0.000; Br -0.884 1.338 1.666"}}, {"species": "Br", "name": "bromine atom", "formula": "Br", "smiles": "[Br]", "spin": "doublet", "⟨S²⟩_in_ωB97M-V": 0.752}], "run_times": ["search over shapes, conformers and spins, with the learned potential OrbMol-v2, 2 runs (2 to 3 atoms): 8 to 12 s each on 4 vCPUs (AMD EPYC, Intel Xeon).", "PBE0-D3(BJ) relaxations and vibrations, in the DFT code, 3 runs (1 to 3 atoms): 7 to 116 s each on 4 vCPUs (AMD EPYC, Intel Xeon).", "single points in four functionals, with PBE0's charges and bond orders, in the DFT code, 3 runs (1 to 3 atoms): 12 to 29 s each on 4 vCPUs (AMD EPYC, Intel Xeon).", "CCSD(T) in a triple-zeta basis, and MP2 in a quadruple-zeta one, in the DFT code (3 atoms): 23 s on 8 vCPUs (Intel Xeon).", "CCSD(T) in a triple-zeta basis, and MP2 in a quadruple-zeta one, in the DFT code, 2 runs (1 to 2 atoms): 4 to 6 s each on 4 vCPUs (AMD EPYC).", "PBE0-D3(BJ) single points of the two unrelaxed fragments, in the DFT code (2 atoms): 9 s on 4 vCPUs (AMD EPYC)."]}